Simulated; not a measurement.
{"material": "amorphous SiO₂/largely crystalline HfO₂ with an oxide layer of 75% Dy and 25% Ba", "family": "dipole layers between amorphous silica and largely crystalline hafnia", "design": {"dopant": "Dy", "codopant": "Ba", "share": 25}, "added_cations_1e14_per_cm2": {"Ba": 1.81, "Dy": 5.44}, "method": "Learned potentials made this structure. NEP89 quenched the two films, and PET-MAD relaxed them, and then, with every mass set to 25 u, melted the middle of the stack at 5000 K, held it at 3200 K for 4.5 ps, cooled it to 1400 K in 9 ps and then to 100 K, and relaxed it. r²SCAN in our DFT code at 500 eV (PAW, Γ point, dipole correction) then relaxed it for up to 12 steps, towards 0.12 eV/Å. Atoms tagged 0 stayed where the potentials put them, and those tagged 2 moved as one body. The undoped stacks' and crystalline oxides' values were calculated beforehand in our DFT code, with the same PAW files. A threshold shift is the vacuum step of a blank, which is the same stack with a layer of HfO₂, less this stack's. The learned potential is poor for open 4f shells, so it melted Y in place of Dy, and only the DFT relaxation tells the two apart. There Dy is trivalent, with its 4f electrons held in the core, so their levels are left out of the gap.", "check_against_measurements": "This method missed its check: for six elements, differences between mean shifts were 0.32 V off, where 0.25 was allowed and predicting no change gives 0.44. That supports a large change's direction, and not its size. The other quantities are unchecked. No measured shift was compared for Ba. Measured with Dy alone, in other stacks: about −0.25 V from a 1 nm cap, of which an unknown share reached the interface (Van Elshocht et al., Journal of Vacuum Science and Technology B 27, 209, 2009).", "limits": "There is no silicon channel, gate metal or fixed charge, and the layer was put at the interface by hand. The potentials have no explicit long-range electrostatics. PET-MAD's energies favour large dipoles more than r²SCAN's do, so it probably exaggerates differences between layers. The slab's free faces can set its gap. The melt's height is fixed by an assumed volume for each oxide, which the added thickness mostly repeats.", "note": "This is one small glass. Its step scatters from glass to glass by 0.6 to 1.2 V, depending on the layer, so only the mean of many is a prediction. A state's shares are as our DFT code divides it among the atoms, and another division would give other shares.", "caution": "Some of these results are doubtful; see the notes after them.", "zero_of_the_shifts": "The blank only adds HfO₂ to HfO₂, which should shift nothing, yet its vacuum step lies 0.26 ± 0.05 V from that of the stack with no layer, for an unknown cause. So the zero of these shifts is unsure by about that much, and those from the blank were mostly more negative than the measured ones.", "threshold_shift_of_all_cells_V": {"mean": -0.667, "standard_error": 0.075, "cells": 128, "mean_from_the_stack_with_no_layer": -0.402}, "r2SCAN": {"vacuum_step_hafnia_less_silica_eV": -1.063, "slab_gap_eV": 4.426, "highest_filled_state_shares": {"O": 0.96, "Si": 0.0, "Hf": 0.04, "Ba": 0.0, "Dy": 0.0}, "lowest_empty_state_shares": {"O": 0.41, "Si": 0.0, "Hf": 0.57, "Ba": 0.0, "Dy": 0.02}, "threshold_shift_V": -0.864, "largest_force_left_eV_per_angstrom": 0.748, "dopants": {"Ba": {"effective_coordination_number": 5.03, "oxygen_bond_angstrom": 2.751, "share_of_its_oxygens_on_Si": 0.67, "share_of_its_oxygens_on_Hf": 0.42}, "Dy": {"effective_coordination_number": 5.2, "oxygen_bond_angstrom": 2.267, "share_of_its_oxygens_on_Si": 0.35, "share_of_its_oxygens_on_Hf": 0.81}}, "Si_O_Si_bridges": 43, "oxygens_on_one_Si": 11, "O_O_bonds": 0}, "structure_from_the_learned_potentials": {"cell_angstrom": [10.5, 10.5, 29.0], "elements": "O O O O Si O O Si Si Si O O Si O O O O Si Si O O O O O Si Si O Si O O O O O Si Si Si O Si Si Si Si O O O O O O Si O O O O O O O O O O Si Si Si O O Si O O Si O O O Si O O O O O Hf O O Hf O O O O Hf O O O O O O O Hf O Hf O Hf O O Hf O O Hf Hf Hf Hf O Hf Hf O O Hf O O Hf O O O O O O Hf Hf O Hf O O O O O Hf Hf Hf O O Hf O Hf O O Hf O O O O O Ba O O O O O Dy O Dy Ba Dy Dy Dy O Dy O O", "tags": "1011010000011000100100010110010101111111100011011001010111101110100100012111122221221221111122111222111211122112121221212111211212122222122112221111111111111111111", "positions_angstrom": [[1.322, 0.574, 11.751], [8.428, 9.501, 7.249], [1.062, 2.196, 9.562], [1.111, 7.359, 13.398], [6.46, 1.243, 5.773], [8.594, 3.901, 10.386], [7.334, 5.438, 5.49], [0.918, 10.482, 6.287], [5.293, 10.36, 8.018], [8.407, 6.592, 5.948], [3.147, 2.494, 5.856], [5.163, 5.61, 9.722], [6.205, 6.797, 10.317], [2.041, 4.934, 5.826], [6.105, 4.55, 7.74], [6.341, 0.931, 7.365], [5.246, 0.111, 9.601], [0.314, 2.493, 8.1], [7.405, 8.448, 7.945], [2.501, 10.055, 9.668], [0.814, 1.424, 7.009], [8.409, 8.034, 5.118], [5.873, 8.886, 7.556], [2.399, 5.312, 14.608], [0.693, 5.272, 6.694], [5.506, 1.514, 10.472], [3.78, 1.38, 11.218], [3.574, 0.929, 5.901], [9.287, 2.164, 8.493], [4.875, 2.986, 9.873], [3.861, 0.274, 7.377], [3.396, 9.36, 12.095], [2.281, 0.068, 5.389], [1.163, 9.317, 9.092], [2.443, 6.87, 14.284], [10.088, 6.619, 13.251], [5.304, 8.903, 13.881], [0.882, 6.301, 9.519], [8.483, 2.38, 9.902], [8.872, 5.421, 10.803], [2.878, 0.075, 11.166], [7.872, 6.982, 7.44], [10.147, 10.115, 5.338], [5.003, 0.852, 5.103], [6.141, 1.308, 11.935], [1.715, 5.329, 10.446], [0.218, 3.897, 7.359], [5.559, 1.656, 15.903], [10.437, 10.205, 9.714], [9.927, 5.966, 5.923], [1.153, 6.205, 7.921], [5.364, 7.68, 11.406], [7.592, 0.254, 5.112], [1.334, 10.236, 15.094], [3.555, 4.084, 7.866], [7.023, 1.853, 9.744], [3.679, 6.982, 13.221], [7.409, 6.03, 11.098], [0.319, 1.057, 10.514], [6.264, 4.364, 6.108], [4.486, 8.258, 12.63], [1.177, 7.885, 9.786], [9.779, 5.41, 12.17], [4.898, 4.13, 8.78], [9.415, 1.618, 11.099], [6.743, 2.852, 5.658], [3.355, 4.049, 6.241], [5.393, 2.758, 17.064], [0.94, 9.397, 7.491], [4.732, 4.597, 5.552], [8.635, 9.6, 5.64], [7.046, 7.973, 9.493], [4.505, 9.587, 22.082], [10.114, 10.478, 17.197], [7.785, 2.734, 18.159], [7.259, 8.119, 16.257], [6.474, 4.468, 17.234], [7.274, 0.841, 23.841], [1.976, 9.585, 21.876], [0.734, 2.588, 23.464], [7.274, 7.843, 23.853], [2.698, 5.906, 18.182], [7.274, 4.336, 23.848], [4.83, 4.341, 23.89], [2.248, 1.291, 16.04], [4.83, 7.835, 23.893], [4.509, 2.59, 22.077], [3.195, 7.694, 20.134], [5.831, 0.776, 19.88], [3.399, 4.289, 20.228], [8.517, 7.837, 20.247], [2.576, 10.068, 17.413], [5.979, 2.588, 23.47], [9.752, 9.587, 22.085], [4.342, 5.957, 19.275], [0.748, 4.429, 19.478], [6.805, 2.445, 19.87], [4.832, 0.84, 23.893], [7.225, 6.096, 21.892], [5.977, 9.587, 23.474], [8.48, 4.269, 20.318], [10.067, 4.148, 16.853], [8.301, 9.819, 16.29], [0.729, 6.088, 23.466], [9.584, 3.605, 18.654], [1.023, 8.827, 16.708], [8.432, 0.934, 20.302], [3.391, 7.838, 22.361], [5.973, 6.089, 23.474], [6.472, 2.186, 14.685], [8.605, 0.161, 14.405], [8.638, 7.839, 22.375], [5.975, 4.496, 19.453], [7.224, 9.589, 21.888], [7.504, 6.142, 19.863], [4.508, 6.09, 22.074], [10.086, 4.342, 23.895], [6.263, 0.125, 16.158], [2.027, 7.841, 23.84], [3.003, 0.945, 20.151], [9.754, 6.091, 22.08], [2.089, 2.811, 19.646], [6.593, 9.416, 19.743], [8.176, 5.506, 18.116], [3.394, 4.339, 22.358], [4.082, 1.23, 15.334], [0.348, 7.044, 17.468], [1.98, 2.59, 21.876], [5.916, 7.352, 19.809], [2.027, 4.335, 23.833], [3.041, 9.645, 19.312], [3.396, 0.838, 22.359], [8.642, 4.34, 22.373], [10.087, 0.839, 23.893], [9.756, 2.592, 22.081], [0.732, 9.585, 23.465], [4.896, 9.225, 18.47], [8.644, 0.839, 22.37], [2.027, 0.836, 23.829], [0.942, 9.107, 19.144], [9.873, 10.49, 19.163], [1.978, 6.094, 21.88], [10.085, 7.836, 23.897], [7.229, 2.594, 21.887], [0.175, 1.861, 19.179], [8.02, 9.747, 18.388], [2.983, 4.053, 12.011], [1.356, 2.741, 15.142], [5.249, 6.093, 17.402], [9.746, 6.158, 9.679], [2.646, 7.822, 15.608], [7.42, 4.917, 15.639], [5.114, 8.426, 16.355], [2.405, 2.666, 17.672], [1.173, 6.652, 19.538], [9.032, 3.298, 14.45], [8.927, 6.499, 16.29], [6.533, 0.266, 13.623], [10.392, 9.6, 13.594], [9.222, 7.918, 12.913], [1.664, 4.554, 16.511], [9.812, 8.554, 15.562], [9.986, 5.766, 14.605]]}, "structure_after_r2SCAN": {"cell_angstrom": [10.5, 10.5, 29.0], "elements": "O O O O Si O O Si Si Si O O Si O O O O Si Si O O O O O Si Si O Si O O O O O Si Si Si O Si Si Si Si O O O O O O Si O O O O O O O O O O Si Si Si O O Si O O Si O O O Si O O O O O Hf O O Hf O O O O Hf O O O O O O O Hf O Hf O Hf O O Hf O O Hf Hf Hf Hf O Hf Hf O O Hf O O Hf O O O O O O Hf Hf O Hf O O O O O Hf Hf Hf O O Hf O Hf O O Hf O O O O O Ba O O O O O Dy O Dy Ba Dy Dy Dy O Dy O O", "tags": "1011010000011000100100010110010101111111100011011001010111101110100100012111122221221221111122111222111211122112121221212111211212122222122112221111111111111111111", "positions_angstrom": [[1.433, 0.756, 11.681], [8.428, 9.501, 7.249], [1.095, 2.268, 9.54], [0.787, 7.058, 13.105], [6.46, 1.243, 5.773], [8.232, 3.848, 10.143], [7.334, 5.438, 5.49], [0.918, 10.482, 6.287], [5.293, 10.36, 8.018], [8.407, 6.592, 5.948], [3.147, 2.494, 5.856], [5.07, 5.605, 9.662], [6.107, 6.777, 10.264], [2.041, 4.934, 5.826], [6.105, 4.55, 7.74], [6.341, 0.931, 7.365], [5.21, 0.085, 9.616], [0.314, 2.493, 8.1], [7.405, 8.448, 7.945], [2.48, 10.022, 9.638], [0.814, 1.424, 7.009], [8.409, 8.034, 5.118], [5.873, 8.886, 7.556], [2.124, 5.1, 14.346], [0.693, 5.272, 6.694], [5.574, 1.478, 10.521], [3.908, 1.289, 11.312], [3.574, 0.929, 5.901], [9.287, 2.164, 8.493], [5.001, 2.907, 9.786], [3.861, 0.274, 7.377], [3.324, 9.342, 12.052], [2.281, 0.068, 5.389], [1.103, 9.332, 9.096], [2.097, 6.665, 14.024], [9.85, 6.263, 13.054], [5.017, 8.766, 13.848], [0.771, 6.305, 9.499], [8.451, 2.306, 9.869], [8.69, 5.296, 10.634], [2.878, 0.073, 11.112], [7.872, 6.982, 7.44], [10.147, 10.115, 5.338], [5.003, 0.852, 5.103], [6.203, 1.589, 12.04], [1.588, 5.363, 10.455], [0.218, 3.897, 7.359], [4.776, 1.266, 16.19], [10.435, 10.29, 9.749], [9.927, 5.966, 5.923], [1.153, 6.205, 7.921], [5.236, 7.619, 11.355], [7.592, 0.254, 5.112], [0.543, 9.967, 14.706], [3.555, 4.084, 7.866], [7.126, 1.487, 9.818], [3.417, 6.884, 13.081], [7.282, 5.958, 11.011], [0.364, 1.147, 10.519], [6.264, 4.364, 6.108], [4.296, 8.128, 12.548], [0.967, 7.904, 9.774], [9.583, 5.039, 11.984], [4.898, 4.13, 8.78], [9.48, 1.766, 11.108], [6.743, 2.852, 5.658], [3.355, 4.049, 6.241], [4.54, 2.171, 17.476], [0.94, 9.397, 7.491], [4.732, 4.597, 5.552], [8.635, 9.6, 5.64], [7.004, 7.963, 9.491], [3.726, 9.239, 21.595], [9.354, 10.136, 16.865], [7.066, 2.353, 17.665], [6.614, 7.723, 16.083], [5.901, 3.976, 16.615], [6.495, 0.493, 23.354], [1.197, 9.237, 21.389], [-0.045, 2.239, 22.977], [6.494, 7.495, 23.366], [2.003, 5.554, 17.675], [6.494, 3.988, 23.361], [4.051, 3.993, 23.403], [1.547, 1.032, 15.588], [4.051, 7.487, 23.406], [3.73, 2.241, 21.59], [2.461, 7.323, 19.672], [5.106, 0.3, 19.545], [2.665, 3.941, 19.741], [7.717, 7.476, 19.776], [1.762, 9.879, 17.047], [5.2, 2.24, 22.983], [8.973, 9.239, 21.598], [3.656, 5.52, 18.75], [0.036, 4.067, 18.975], [5.937, 2.05, 19.312], [4.052, 0.492, 23.406], [6.446, 5.748, 21.406], [5.198, 9.239, 22.987], [7.776, 3.925, 19.83], [9.354, 3.627, 16.405], [7.517, 9.48, 16.041], [-0.051, 5.74, 22.979], [8.88, 3.157, 18.227], [0.297, 8.556, 16.359], [7.724, 0.686, 19.831], [2.611, 7.489, 21.874], [5.194, 5.74, 22.987], [5.679, 2.253, 15.206], [7.678, -0.044, 14.196], [7.858, 7.491, 21.888], [5.29, 4.176, 18.991], [6.444, 9.241, 21.402], [6.779, 5.723, 19.353], [3.728, 5.742, 21.587], [9.307, 3.993, 23.408], [5.586, -0.154, 16.113], [1.248, 7.493, 23.353], [2.282, 0.61, 19.693], [8.974, 5.743, 21.594], [1.38, 2.451, 19.156], [5.821, 8.972, 19.332], [7.452, 5.084, 17.587], [2.614, 3.991, 21.871], [3.507, 0.923, 15.161], [-0.317, 6.705, 17.022], [1.201, 2.242, 21.389], [5.166, 6.929, 19.244], [1.248, 3.986, 23.346], [2.293, 9.3, 18.89], [2.616, 0.49, 21.872], [7.862, 3.992, 21.886], [9.308, 0.491, 23.406], [8.977, 2.243, 21.594], [-0.047, 9.237, 22.978], [4.1, 8.847, 18.026], [7.865, 0.491, 21.883], [1.248, 0.488, 23.342], [0.221, 8.708, 18.698], [9.143, 10.122, 18.83], [1.198, 5.746, 21.393], [9.305, 7.488, 23.41], [6.45, 2.245, 21.4], [-0.494, 1.47, 18.778], [7.301, 9.423, 18.085], [2.558, 3.786, 11.98], [0.82, 2.495, 14.55], [4.579, 5.567, 16.839], [9.636, 6.066, 9.591], [2.133, 7.614, 15.357], [6.848, 4.671, 15.075], [4.456, 7.866, 16.064], [1.603, 2.358, 17.162], [0.506, 6.264, 19.094], [8.498, 2.992, 13.941], [8.257, 6.172, 15.861], [5.552, 0.461, 13.666], [9.43, 9.352, 13.374], [8.841, 7.444, 12.7], [0.893, 4.327, 16.036], [9.06, 8.284, 15.214], [9.739, 5.434, 14.431]]}, "notes_on_the_results": {"known_limit": "Where our DFT code holds a lanthanide's 4f shell in the core, it uses pslibrary's PAW files with an added f projector. That projector was set by agreement with VASP, so a repeat in VASP isn't wholly independent. "}, "run_times": ["melt and quench of 2 cells with the learned potential PET-MAD, 64 runs (163 atoms): 2,041 to 4,757 s each on 4 vCPUs (AMD EPYC, Intel Xeon).", "r²SCAN relaxation in our DFT code, 128 runs (163 atoms): 119 to 1,450 s each on 16 vCPUs (AMD EPYC, Intel Xeon).", "HSE06 single point in our DFT code, 4 runs (163 atoms): 458 to 1,595 s each on 16 vCPUs (AMD EPYC, Intel Xeon)."]}